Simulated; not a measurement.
{"formula": "V2Ru5AlB2", "space_group": "P4/mbm", "property": "altermagnetism and spin splitting", "method": {"name": "r²SCAN", "program": "dft", "known_error": "Its classing of a given order agreed with a second analysis for all 137 antiferromagnets in our tests, so it is as sure as the calculated order and structure."}, "notes": ["In the calculated order, spins are parallel out to 2.91 Å, and opposed in all of the V–V pairs at 4.54 Å and in half at 4.74 Å. The real crystal's pattern can be another.", "The remaining notes are on the crystal's structure and ground state.", "r²SCAN can give a metal moments that are too large, or that the real one lacks, and can choose the wrong order."], "caution": "The crystal's structure or ground state is in some doubt; see the notes after the results.", "structure": {"cell": {"a": 9.094, "c": 2.912}, "sites": [["V", "4g", 0.1764, 0.6764, 0], ["Ru", "2c", 0, 0.5, 0.5], ["Ru", "8j", 0.0726, 0.2127, 0.5], ["Al", "2a", 0, 0, 0], ["B", "4g", 0.374, 0.874, 0]], "relaxed_in": "r²SCAN", "starting_structure": "a calculated one from the Alexandria database"}, "values": {"is_altermagnet": false, "largest_spin_moment_within_a_sphere_μB": 0.57, "best_other_order_less_best_altermagnet_meV_per_magnetic_atom": -6.7}, "ground_state": {"method": "r²SCAN", "program": "dft", "energy_above_hull_meV_per_atom": 75, "magnetic_order": "antiferromagnetic", "kind_of_order_is_decided_in_this_method": false}, "notes_on_the_results": {"notes": ["It isn't an altermagnet, since an inversion takes one spin's atoms to the other's, which makes the two spins' bands the same at every k-point. Of the orders that were searched, the best altermagnet lies 6.7 meV per V higher. That compares the best order of each sort on the structure and k-points of the search's rougher runs, and so leaves out what each gains by relaxing.", "The remaining notes are on the crystal's structure and ground state.", "The magnetic order is undecided, since the lowest states are too close to rank with confidence."]}}